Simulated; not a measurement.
{"formula": "Ti3Ru4Sn", "space_group": "Pmmm", "property": "relaxed structure and formation energy", "method": {"name": "r²SCAN", "program": "dft", "known_error": "On alloys and other crystals with few anions or none in our tests, it missed measured formation enthalpies by 0.05 eV per atom and volumes by 1.5% on average. Its competing phases and elements may have used any of our builds. Put on one zero, their energies agreed within 0.13 meV per atom in nine of ten, but about one magnetic run in fifty ended in another state."}, "notes": ["A learned potential took the relaxation's first steps, and DFT finished it. No distortion of lower symmetry was looked for, except any that an order of spins or orbitals brings, so the crystal may be unstable against one.", "The values with spin–orbit coupling rest on a further run, with no atom moved. All the others leave it out.", "The hull is built from a list of measured and predicted phases of these elements, in the same method. Most of those were relaxed by a learned potential and then loosely by DFT, which in a few left the potential's cell as it was.", "In our tests the cohesive energies of 22 transition metals missed by 0.4 eV per atom on average, and a compound carries its elements' errors in proportion.", "The states at the Fermi level are averaged over about 0.1 eV.", "A label such as Ti1 counts that element's sites, in the structure's order.", "The formation energy is relative to ω-Ti (lower in r²SCAN than its usual form), hcp Ru and grey Sn.", "Our list of phases has no other structure of this formula, so none was compared.", "r²SCAN puts grey tin, the reference for Sn, about 0.1 eV per atom too far below white tin, the metal (against the real difference in Mehl et al., arXiv:2010.07168). So a metal's formation energy can be about 0.1 eV too high for each Sn atom, as our fit to measured intermetallics also finds, with a wide scatter. That changes its energy above the hull only where elemental Sn is a competing phase."], "values": {"formation_energy_eV_per_atom": -0.697, "energy_above_hull_meV_per_atom": 46, "cohesive_energy_eV_per_atom": 6.01, "band_gap_eV": 0.0, "states_at_fermi_level_per_eV_per_atom": 0.13, "unenhanced_sommerfeld_coefficient_mJ_per_K2_per_mol_of_atoms": 0.3, "density_g_per_cm3": 9.28, "volume_Å3_per_atom": 14.9, "magnetic_order": "none", "formation_energy_with_spin_orbit_eV_per_atom": -0.695, "band_gap_with_spin_orbit_eV": 0.0, "states_at_fermi_level_with_spin_orbit_per_eV_per_atom": 0.13, "dimensions_of_bonding": 3, "is_polar": false, "nearest_neighbours_Å": {"Ti–Ru": 2.62, "Ru–Sn": 2.68}, "neighbours": {"Ti1": "8 Ru (4 at 2.62 and 4 at 2.68 Å) and 6 Ti (4 at 3.08 and 2 at 3.12 Å)", "Ti2": "8 Ru (2 at 2.67, 4 at 2.68 and 2 at 2.70 Å), 4 Ti (2 at 3.08 and 2 at 3.12 Å) and 2 Sn at 3.10 Å", "Ru1": "8 Ti (4 at 2.67 and 4 at 2.68 Å) and 6 Ru (4 at 3.04 and 2 at 3.12 Å)", "Ru2": "4 Sn at 2.68 Å, 4 Ti at 2.70 Å and 6 Ru (2 at 3.12 and 4 at 3.15 Å)", "Ru3": "6 Ti (2 at 2.62 and 4 at 2.68 Å), 2 Sn at 2.75 Å and 6 Ru (2 at 3.04, 2 at 3.12 and 2 at 3.15 Å)", "Sn": "8 Ru (4 at 2.68 and 4 at 2.75 Å), 4 Ti at 3.10 Å and 2 Sn at 3.12 Å"}, "lowest_mixture_of_other_formulas": [{"formula": "TiRu", "space_group": "Pm-3m", "share_of_atoms": 0.5, "formation_energy_eV_per_atom": -0.839, "structure_is_from": "the Materials Project"}, {"formula": "Ru2TiSn", "space_group": "Fm-3m", "share_of_atoms": 0.5, "formation_energy_eV_per_atom": -0.648, "structure_is_from": "the Materials Project"}], "energy_above_that_mixture_meV_per_atom": 46}, "structure": {"cell": {"a": 3.116, "b": 4.369, "c": 8.757}, "sites": [["Ti", "1a", 0, 0, 0], ["Ti", "2r", 0, 0.5, 0.2482], ["Ru", "1f", 0.5, 0.5, 0], ["Ru", "1h", 0.5, 0.5, 0.5], ["Ru", "2s", 0.5, 0, 0.2407], ["Sn", "1c", 0, 0, 0.5]], "relaxed_in": "r²SCAN", "before_relaxation": {"source": "a calculated one from the Alexandria database", "space_group": "Pmmm", "cell": {"a": 3.13, "b": 4.395, "c": 8.817}, "sites": [["Ti", "1a", 0, 0, 0], ["Ti", "2r", 0, 0.5, 0.2472], ["Ru", "1f", 0.5, 0.5, 0], ["Ru", "1h", 0.5, 0.5, 0.5], ["Ru", "2s", 0.5, 0, 0.2402], ["Sn", "1c", 0, 0, 0.5]]}}, "notes_on_the_results": {"notes": ["No lower state came from starting with parallel spins.", "Its electrons could fill whole bands, but these overlap the next by at least 1.10 eV."]}, "run_times": {"relaxation_and_ground_state": ["The learned potential PET-MAD, first guess at the structure, which DFT may not use (8 atoms): 10 s on 4 vCPUs (AMD EPYC).", "r²SCAN single point, 5 runs (8 atoms): from 8 s (252 k-points, light settings) to 22 s (704 k-points) on 4 vCPUs (AMD EPYC), summing to 75 s.", "r²SCAN relaxation (8 atoms, 288 k-points, 6 steps): 11 s on 16 vCPUs (AMD EPYC).", "r²SCAN single point with band energies (8 atoms, 378 k-points, bands at 318 k-points): 10 s on 16 vCPUs (AMD EPYC).", "r²SCAN single point with density of states (8 atoms, 216 k-points, 1,728-point k-mesh for the density of states): 8 s on 16 vCPUs (AMD EPYC).", "r²SCAN+SOC single point with density of states (8 atoms, 216 k-points, 1,728-point k-mesh for the density of states): 31 s on 16 vCPUs (AMD EPYC).", "Together these used 22 vCPU-minutes."]}}